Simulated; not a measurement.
{"molecule": "Al(acac)", "what": "The cross section and rate for the ionisation of (acetylacetonato)aluminium by electrons, with its polarisability, in the gas", "formula": "C5H7AlO2", "ligands": {"acac": "acetylacetonato"}, "about": "Each species is calculated as one molecule in vacuum, in its lowest form found. Molecules are chosen to fill series, and some have never been made.", "series": ["The ions of M(acac), in the gas", "The ions of AlX, in the gas", "The ions of AlMeₙ(acac), in the gas", "The ions of Al(acac)ₙ, in the gas"], "method": {"structure": "The lowest form found of the neutral, a singlet, from starts that the learned potential OrbMol-v2 proposed. It was relaxed in ωB97X-D3(BJ), in PySCF.", "cross_section": "The binary-encounter-Bethe (BEB) model of Kim and Rudd (Phys. Rev. A 50, 3954), a formula with no fitted constant, on the binding and kinetic energies of Hartree–Fock orbitals from PySCF 2.15.1. Those are in def2-TZVP. The level with the largest share (96%) of the orbital that ωB97X-D3(BJ)'s ion lacks is moved to ωB97M-V's vertical ionisation energy, as is any that lies above that, and the others keep Hartree–Fock's energies, which are often too deep. The rates depend strongly on those levels, so they're rougher than the peak. It's the total over all the ions that a collision gives, but leaves out excitation followed by autoionisation. Orbitals of like energies are listed together. Atoms beyond Ne have that basis uncontracted, and SBKJC core potentials, after Huo and Kim (Chem. Phys. Lett. 319, 576). Ionisation from those cores is left out.", "on_G₀W₀'s_levels": "The same sum, on ωB97X-D3(BJ)'s orbitals in that basis, with their binding energies from PySCF's G₀W₀ (density-fitted, by analytic continuation), and with no level moved. Each estimates a band of the photoelectron spectrum, without spin–orbit coupling, though beyond about 20 eV a real band often breaks up into satellites. Levels that DFT puts deeper than 40 eV only keep DFT's energies, and are marked so. A level's make-up is Löwdin's, in the free atoms' orbitals.", "dipole_and_polarisability": "ωB97M-V without its VV10 term, in PySCF, with all electrons in x2c-TZVPPall and diffuse functions. The polarisability is the electronic part alone, from the dipole in small static fields."}, "checks_against_measurements": ["On 13 measured peak cross sections of main-group molecules (etchants, CO2 and halides of Si, Ga, Ge and Sn), BEB on Hartree–Fock's levels is off by a mean of 1.54 Å² (20.6%), and it misses the limits that were set beforehand (20% in values, 50% in their differences, and 85% of those with the right sign). Its mean signed error is -9.8%, and its largest is 3.71 Å². Its differences between related molecules are 38% off, and 10 of the 11 that are clearly not zero have the right sign. On those 13, BEB on G₀W₀'s levels is off by 22.7%, and misses the limits too. On 7 more (alcohols, oxides of nitrogen and C2H2), which are too few to judge, the two are off by 12.5% and 20.6%, or 16.1% and 19.5% with a rough value for SiMe4.", "The rates, and the cross sections away from the peak, aren't checked.", "On 240 measured photoelectron bands up to 20 eV, of 50 small closed-shell molecules with no metal (matched in order), G₀W₀ is off by a mean of 0.24 eV (1.6%) and at most 1.0 eV, which passes the limit of 3% that was set beforehand. On 58 measured first bands of closed shells, many with heavy atoms, G₀W₀ is off by a mean of 0.15 eV (1.3%) and at most 0.5 eV, which passes the limit of 3% that was set beforehand. Radicals' aren't checked.", "On 16 measured polarisabilities (of hydrides, halides, three metallocenes and OsO4), ωB97M-V is off by a mean of 0.31 Å³ (3.6%), which passes the limit of 6% that was set beforehand, as do its trends. It had no case like this one, so this counts as unchecked."], "vertical_ionisation_energy_eV": {"ωB97M-V": 7.36, "PBE0-D3(BJ)": 7.17, "r²SCAN-D4": 7.03, "B2GP-PLYP-D3(BJ)": 7.18, "CCSD(T)": 7.32}, "Hartree–Fock_orbitals_[binding_eV,kinetic_eV,electrons]": [[6.9, 12.1, 2, "moved to the ionisation energy"], [9.9, 36.2, 2], [12.3, 60.1, 2], [14.2, 50.8, 4], [15.0, 38.0, 2], [15.3, 33.4, 2], [15.8, 29.1, 2], [16.3, 40.3, 2], [16.6, 31.0, 2], [16.9, 45.6, 2], [17.3, 32.6, 2], [18.8, 37.6, 2], [19.3, 49.0, 2], [21.3, 49.7, 2], [22.5, 47.5, 2], [26.7, 37.7, 2], [28.2, 40.4, 2], [29.6, 45.0, 2], [38.1, 69.8, 4], [307.2, 435.9, 10], [559.7, 794.4, 4]], "BEB_cross_section_Å²": {"8 eV": 0.298, "10 eV": 1.23, "12 eV": 2.25, "15 eV": 3.64, "20 eV": 6.66, "30 eV": 11.5, "50 eV": 15.5, "70 eV": 16.4, "100 eV": 16.0, "200 eV": 12.8, "500 eV": 7.61, "1000 eV": 4.63}, "its_peak": {"eV": 74, "Å²": 16.5}, "BEB_rate_coefficient_for_Maxwellian_electrons_m³_per_s": {"kT = 2 eV": {"value": 1.3e-15, "with_the_methods'_highest_and_lowest_ionisation_energies": [1.3e-15, 1.6e-15]}, "kT = 3 eV": {"value": 6.5e-15, "with_the_methods'_highest_and_lowest_ionisation_energies": [6.5e-15, 7.6e-15]}, "kT = 5 eV": {"value": 3e-14, "with_the_methods'_highest_and_lowest_ionisation_energies": [3e-14, 3.2e-14]}, "kT = 10 eV": {"value": 1.3e-13, "with_the_methods'_highest_and_lowest_ionisation_energies": [1.3e-13, 1.3e-13]}}, "on_G₀W₀'s_levels": {"G₀W₀_levels_[binding_eV,kinetic_eV,electrons,make-up]": [[7.3, 14.6, 2, "67% Al 3s, 22% Al 3p"], [9.5, 40.4, 2, "63% C 2p, 30% O 2p"], [10.6, 63.6, 2, "69% O 2p, 26% C 2p"], [12.2, 56.0, 2, "67% O 2p"], [12.9, 49.3, 2, "58% O 2p, 28% C 2p"], [13.7, 38.0, 2, "42% C 2p, 31% O 2p"], [14.2, 35.3, 2, "58% C 2p, 31% H 1s"], [14.9, 29.6, 2, "56% C 2p, 36% H 1s"], [14.9, 41.0, 2, "51% C 2p, 20% H 1s"], [15.2, 44.4, 2, "54% C 2p, 30% O 2p"], [15.4, 31.1, 2, "57% C 2p, 22% H 1s"], [15.8, 32.1, 2, "59% C 2p, 24% O 2p"], [16.9, 36.1, 2, "54% C 2p"], [17.2, 49.6, 2, "43% O 2p, 40% C 2p"], [18.9, 49.7, 2, "48% O 2p"], [19.9, 47.7, 2, "37% C 2p, 27% C 2s"], [23.2, 38.7, 2, "43% C 2s, 31% C 2p"], [24.5, 41.5, 2, "48% C 2s, 22% C 2p"], [25.3, 46.0, 2, "54% C 2s, 22% C 2p"], [32.1, 70.2, 4, "57% O 2s"], [281.0, 435.5, 10, "99% C 1s", "DFT's"], [523.3, 793.8, 4, "100% O 1s", "DFT's"]], "BEB_cross_section_Å²": {"8 eV": 0.282, "10 eV": 1.2, "12 eV": 2.28, "15 eV": 4.03, "20 eV": 7.87, "30 eV": 13.4, "50 eV": 17.9, "70 eV": 18.8, "100 eV": 18.2, "200 eV": 14.5, "500 eV": 8.52, "1000 eV": 5.17}, "its_peak": {"eV": 72, "Å²": 18.8}, "BEB_rate_coefficient_for_Maxwellian_electrons_m³_per_s": {"kT = 2 eV": 1.3e-15, "kT = 3 eV": 7e-15, "kT = 5 eV": 3.3e-14, "kT = 10 eV": 1.4e-13}, "agreement": "Its first level, at 7.34 eV, is within 1% of ωB97M-V's vertical ionisation energy. Its peak is 14% above that on Hartree–Fock's levels, and its rate at kT = 3 eV is 7% above theirs."}, "in_ωB97M-V": {"dipole_moment_D": 5.14, "mean_polarisability_Å³": 16.9}, "atoms_in_ωB97X-D3(BJ)_Å": "Al 0.000 0.000 0.000; C -4.150 -0.730 -0.407; C -2.680 -0.925 -0.660; O -1.895 -0.143 -0.017; C -2.231 -1.910 -1.551; C -0.867 -2.112 -1.806; C -0.414 -3.178 -2.766; O 0.064 -1.426 -1.255; H -4.421 0.305 -0.668; H -4.346 -0.854 0.669; H -4.772 -1.430 -0.980; H -2.963 -2.536 -2.060; H 0.173 -2.706 -3.569; H -1.254 -3.735 -3.202; H 0.257 -3.871 -2.237", "run_times": ["ωB97X-D3(BJ) relaxations of a neutral species, with its vibrations, and its single points in four functionals and with spin–orbit coupling, and its ions at that structure, its Hartree–Fock orbitals and its dipole in small fields, in PySCF (15 atoms): 480 s on 8 vCPUs (Intel Xeon).", "ωB97X-D3(BJ) single points of a neutral and its cation, with the neutral's Hartree–Fock orbitals and G0W0 levels, in PySCF (15 atoms): 101 s on 8 vCPUs (Intel Xeon)."]}